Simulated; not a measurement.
{"formula": "YbCuBi", "space_group": "P6_3mc", "property": "Raman spectrum", "method": {"name": "harmonic modes at Γ, from force constants by perturbation theory in r²SCAN", "program": "The DFT code, with our own scripts for the modes and their symmetries", "known_error": "In our tests on 8 metals, half of 23 measured Raman lines were met within 2.1%, but three were 13 to 15% off."}, "notes": ["Only a few kinds of bond are examined in naming a mode's motion, so it may also stretch others.", "The lines' areas aren't calculated.", "The k-points can move a metal's low modes far: in our tests a denser mesh raised one by half in one metal, and made a large imaginary one real in another.", "The vibrations are calculated without spin–orbit coupling, which can shift them with such heavy atoms.", "The remaining notes are on the crystal's structure and ground state.", "r²SCAN binds trivalent Yb too weakly, by about 0.6 eV for each Yb atom beyond its usual error, and divalent YbCl₂ by 0.4, in our tests against measurement."], "caution": "Some of these results are doubtful; see the notes after them.", "values": {"lines_allowed_by_symmetry": 7, "strongest_line_cm-1": null, "strongest_line_percent_of_area": null, "strongest_line_efficiency_1e-9_per_cm_per_sr": null, "total_efficiency_1e-9_per_cm_per_sr": null, "lines": [{"frequency_cm-1": 69, "symmetry": "E2", "kinetic_energy_and_motion": "Yb 43%, Bi 33%, Cu 25%"}, {"frequency_cm-1": 78, "symmetry": "A1", "kinetic_energy_and_motion": "Cu 86%; stretches Cu–Bi"}, {"frequency_cm-1": 79, "symmetry": "E2", "kinetic_energy_and_motion": "Yb 51%, Bi 47%"}, {"frequency_cm-1": 94, "symmetry": "A1", "kinetic_energy_and_motion": "Yb 54%, Bi 46%"}, {"frequency_cm-1": 105, "symmetry": "E1", "kinetic_energy_and_motion": "Yb 61%, Bi 32%"}, {"frequency_cm-1": 145, "symmetry": "E1", "kinetic_energy_and_motion": "Cu 79%, Bi 21%; stretches Cu–Bi"}, {"frequency_cm-1": 148, "symmetry": "E2", "kinetic_energy_and_motion": "Cu 73%, Bi 20%; stretches Cu–Bi"}], "optical_modes_by_where_symmetry_allows_them": {"Raman": "3E2", "Raman and infrared": "2A1 + 2E1", "neither Raman nor infrared": "3B1"}}, "structure": {"cell": {"a": 4.609, "c": 7.54}, "sites": [["Yb", "2a", 0, 0, 0], ["Cu", "2b", "1/3", "2/3", 0.1768], ["Bi", "2b", "1/3", "2/3", 0.7681]], "relaxed_in": "r²SCAN", "starting_structure": "a calculated one from the Materials Project"}, "ground_state": {"method": "r²SCAN", "program": "dft", "energy_above_hull_meV_per_atom": 58, "magnetic_order": "none"}, "notes_on_the_results": {"notes": ["In r²SCAN the crystal has no gap, so any laser would be in resonance.", "A separate calculation of its harmonic spectrum, by frozen waves, found no imaginary mode at its own wavevectors.", "The remaining notes are on the crystal's structure and ground state.", "Learned potentials relaxed some other structures of this formula and put them higher, and DFT didn't calculate them, so one may still be lower.", "r²SCAN puts ytterbium's filled 4f states too high, which often closes a gap. In that functional the crystal's electrons nearly fill whole bands, so the real one may well be a semiconductor.", "Spin–orbit coupling takes the ground state's density of states at the Fermi level from 0.18 to 1.28 per eV per atom. So large a change may come from a sharp peak, and is then unreliable."]}, "run_times": {"this_property": ["r²SCAN DFPT Γ-point phonons with their ground state (6 atoms, 847 k-points): 9.2 min on 16 vCPUs (Intel Xeon)."]}}